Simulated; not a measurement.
{"material": "amorphous Sn₆₉In₁₉Ga₁₂ oxide", "family": "amorphous oxide semiconductors", "design": {"base": "Sn", "second": "Ga", "second_percent": 12, "third": "In", "third_percent": 19, "fourth": null, "fourth_percent": 0}, "nominal_atomic_percent": {"Ga": 4.22, "In": 6.68, "O": 64.85, "Sn": 24.25}, "method": "One cell of this glass, which learned potentials quenched from the melt and DFT then relaxed. One cell's values scatter about the glass's. Springs kept the hot anions from pairing. So fast a quench leaves more disorder than a real glass has, and the composition may really crystallise or unmix. VASP then calculated the cells in r²SCAN+rVV10 at one k-point, without spin. A cell counts as relaxed if no force is over 0.15 eV/Å. A learned potential proposes how the ions follow a strain or a field, and directions in which it slides are pinned. That can leave one cell's modulus a fifth too high. The moduli are Voigt's averages, an upper bound. Neighbours are counted within 1.32 times the cation's usual distance to its three nearest anions, and their means are over the cations. The mean bond length averages each kind of bond's median. The formation energy is from the elements' crystals and molecules, whose runs had their own cutoff and k-meshes, with no correction. The electrons' responses are plain r²SCAN's. ε∞ is from our DFT code, by perturbation theory on a 3×3×3 mesh, with the cells as VASP had relaxed them. The ions' part of κ is VASP's, with Born charges from a finite field at one k-point. The spectrum is VASP's, of independent electrons on a 3×3×3 mesh, with the empty bands raised by HSE06's shift. Tauc's line is fitted where α is 30,000 to 200,000 per cm, and no gap is given where it ends well below the cells' lowest transitions. The index is at 633 nm, from our DFT code's ε∞, with that spectrum's dispersion.", "check_against_measurements": {"summary": "Against measurements on dense films and bulk glasses of oxides and oxynitrides, this method's mean error, and its root-mean-square error in a change, were: density 1% low and 5% (45 cases); Young's modulus 18% low and 21% (29 cases); index 1% high and 3% (34 cases); dielectric constant κ 3% low and 37% (76 cases); Tauc gap 13% low and 23% (31 cases, and 1 with no value). Over amorphous materials of all sorts, they were 1% high and 2% for 50 bond lengths, and 1% high and 13% for 53 coordination numbers. No formation energy or thermal conductivity was compared. Those cases had ε∞ from VASP's finite field at one k-point, so the index and κ with our DFT code's ε∞ haven't been compared with measurements.", "properties": {"density": {"bar": "met", "least_change_taken_as_resolved": "12%"}, "Young's modulus": {"bar": "missed, with an error in a change of 21% (23% among films), against a bar of 11% and 64% for predicting no change", "least_change_taken_as_resolved": "26%"}, "refractive index": {"bar": "missed, with an error in a change of 4.1% among films, against a bar of 3.5% and 19% for predicting no change", "least_change_taken_as_resolved": "7%"}, "dielectric constant κ": {"bar": "missed, with an error in a change of 37% (45% among films), against a bar of 15% and 90% for predicting no change", "least_change_taken_as_resolved": "57%"}, "mean bond length": {"bar": "missed, with an error in a change of 2.7% among films, against a bar of 2% and 22% for predicting no change", "least_change_taken_as_resolved": "4%"}, "mean coordination number": {"bar": "missed, with an error in a change of 13% (15% among films), against a bar of 10% and 69% for predicting no change", "least_change_taken_as_resolved": "17%"}}}, "atoms_in_the_cell": {"Ga": 4, "In": 6, "O": 63, "Sn": 24}, "density_g_per_cm3": 6.529, "youngs_modulus_gpa": 121.494, "mean_coordination": 5.765, "mean_bond_length_angstrom": 2.084, "formation_energy_ev_per_atom": -1.761, "static_dielectric_constant": 14.968, "refractive_index": 2.14, "bulk_modulus_gpa": 99.382, "shear_modulus_gpa": 46.864, "electronic_dielectric_constant": 4.336, "hse06_gap_between_levels_at_gamma_ev": 2.243, "failures": [], "structure_from_the_learned_potential": {"cubic_cell_side_angstrom": 10.726, "positions_angstrom": {"Ga": [[9.95, 9.655, 8.125], [0.017, 3.441, 4.59], [0.924, 10.423, 0.116], [0.419, 1.976, 7.146]], "In": [[2.765, 1.203, 5.3], [8.062, 4.784, 5.173], [5.041, 10.08, 3.615], [5.137, 3.315, 4.21], [8.231, 1.435, 6.378], [5.23, 6.809, 4.539]], "O": [[4.482, 2.217, 5.808], [5.138, 9.182, 8.292], [3.807, 7.995, 3.477], [0.861, 0.536, 5.913], [1.159, 4.603, 3.555], [9.276, 4.91, 10.004], [0.847, 8.623, 4.428], [8.964, 4.129, 3.253], [6.322, 8.906, 4.65], [0.371, 2.773, 8.978], [9.114, 8.369, 0.23], [9.781, 2.737, 6.146], [1.591, 3.146, 5.908], [5.822, 4.372, 10.584], [1.398, 9.176, 1.402], [6.539, 5.455, 3.808], [6.499, 0.815, 7.26], [10.131, 5.122, 5.333], [10.037, 1.856, 3.614], [6.796, 6.638, 9.2], [10.166, 0.611, 0.555], [10.437, 7.961, 7.434], [6.309, 3.136, 2.422], [0.51, 6.707, 10.149], [8.126, 2.754, 8.596], [6.566, 9.34, 10.637], [8.978, 10.42, 5.213], [9.006, 7.43, 4.971], [0.457, 4.225, 0.902], [3.21, 3.486, 8.099], [5.732, 3.888, 8.095], [3.062, 0.852, 7.619], [1.318, 5.587, 7.959], [4.327, 4.909, 5.442], [5.141, 6.909, 1.081], [3.636, 10.096, 5.165], [3.036, 8.385, 10.045], [2.385, 8.86, 7.462], [8.674, 2.837, 0.935], [0.568, 9.408, 9.364], [4.098, 4.816, 2.737], [3.854, 6.179, 8.323], [4.388, 1.373, 3.359], [2.624, 4.978, 10.519], [10.009, 6.515, 2.445], [7.295, 2.758, 4.904], [5.001, 0.819, 9.412], [7.35, 8.538, 2.175], [1.943, 6.695, 1.822], [8.443, 5.297, 7.298], [6.71, 6.925, 6.384], [2.861, 2.815, 1.243], [4.236, 7.559, 6.129], [4.165, 9.964, 1.677], [9.726, 9.562, 2.719], [7.613, 5.787, 1.211], [2.514, 0.5, 10.561], [7.959, 0.542, 10.154], [1.782, 0.682, 3.305], [8.143, 9.096, 8.0], [1.888, 6.494, 5.508], [9.821, 0.746, 8.026], [7.492, 0.419, 2.638]], "Sn": [[8.334, 10.12, 1.089], [4.226, 4.575, 9.436], [3.136, 1.008, 1.806], [8.588, 7.289, 7.001], [5.343, 7.313, 7.748], [0.256, 6.554, 4.292], [0.121, 7.707, 1.126], [2.268, 4.605, 1.868], [3.415, 10.158, 8.964], [4.786, 2.026, 7.73], [0.694, 4.668, 9.658], [2.675, 4.821, 6.526], [7.032, 7.514, 0.398], [9.375, 1.952, 9.9], [9.32, 4.736, 1.383], [5.845, 4.982, 1.802], [8.103, 2.3, 2.921], [3.397, 8.079, 1.427], [7.485, 4.586, 8.964], [6.66, 10.379, 8.912], [2.628, 8.442, 5.405], [0.043, 10.714, 4.107], [1.493, 7.584, 8.656], [8.159, 9.001, 3.979]]}}, "structure_relaxed_by_dft": {"cubic_cell_side_angstrom": 10.706, "positions_angstrom": {"Ga": [[9.93, 9.632, 8.117], [0.017, 3.429, 4.581], [0.92, 10.423, 0.133], [0.439, 1.97, 7.135]], "In": [[2.765, 1.213, 5.263], [8.058, 4.761, 5.179], [5.046, 10.063, 3.598], [5.147, 3.314, 4.212], [8.222, 1.422, 6.37], [5.217, 6.786, 4.526]], "O": [[4.476, 2.219, 5.799], [5.118, 9.162, 8.28], [3.803, 7.984, 3.468], [0.868, 0.525, 5.886], [1.161, 4.594, 3.547], [9.257, 4.897, 9.988], [0.854, 8.611, 4.401], [8.962, 4.113, 3.262], [6.309, 8.889, 4.659], [0.369, 2.773, 8.966], [9.079, 8.353, 0.218], [9.762, 2.738, 6.138], [1.599, 3.136, 5.894], [5.811, 4.349, 10.566], [1.403, 9.165, 1.412], [6.54, 5.435, 3.805], [6.483, 0.816, 7.246], [10.125, 5.121, 5.34], [10.021, 1.834, 3.6], [6.776, 6.621, 9.185], [10.133, 0.616, 0.569], [10.423, 7.935, 7.427], [6.298, 3.122, 2.409], [0.488, 6.704, 10.138], [8.099, 2.744, 8.581], [6.534, 9.323, 10.619], [8.962, 10.394, 5.195], [9.002, 7.418, 4.964], [0.461, 4.199, 0.907], [3.188, 3.473, 8.1], [5.714, 3.884, 8.073], [3.031, 0.858, 7.599], [1.306, 5.58, 7.946], [4.325, 4.903, 5.438], [5.12, 6.888, 1.063], [3.643, 10.09, 5.153], [3.033, 8.362, 10.024], [2.367, 8.852, 7.446], [8.654, 2.833, 0.935], [0.57, 9.394, 9.362], [4.093, 4.826, 2.743], [3.847, 6.159, 8.304], [4.39, 1.381, 3.354], [2.612, 5.002, 10.5], [9.978, 6.501, 2.443], [7.277, 2.739, 4.898], [4.98, 0.821, 9.399], [7.321, 8.512, 2.177], [1.925, 6.689, 1.836], [8.444, 5.281, 7.3], [6.704, 6.89, 6.366], [2.932, 2.843, 1.218], [4.232, 7.55, 6.117], [4.167, 9.95, 1.663], [9.708, 9.524, 2.695], [7.601, 5.772, 1.203], [2.512, 0.516, 10.535], [7.94, 0.536, 10.129], [1.782, 0.693, 3.265], [8.117, 9.076, 7.981], [1.887, 6.489, 5.505], [9.807, 0.747, 8.011], [7.458, 0.409, 2.629]], "Sn": [[8.305, 10.097, 1.083], [4.208, 4.56, 9.431], [3.156, 1.024, 1.785], [8.577, 7.271, 6.987], [5.336, 7.297, 7.729], [0.27, 6.538, 4.276], [0.103, 7.714, 1.133], [2.271, 4.608, 1.861], [3.389, 10.139, 8.937], [4.767, 2.023, 7.717], [0.682, 4.665, 9.644], [2.672, 4.82, 6.52], [7.007, 7.497, 0.394], [9.355, 1.948, 9.882], [9.309, 4.724, 1.392], [5.836, 4.969, 1.799], [8.086, 2.287, 2.918], [3.386, 8.067, 1.425], [7.465, 4.574, 8.951], [6.636, 10.362, 8.892], [2.629, 8.439, 5.396], [0.054, 10.675, 4.083], [1.494, 7.568, 8.649], [8.141, 8.972, 3.974]]}}, "run_times": ["r²SCAN response to a field in our DFT code, 4 runs (97 to 102 atoms): 27 to 34 s each on one H100."]}